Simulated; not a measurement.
{"material": "amorphous SiO₂/largely crystalline HfO₂ with an oxide layer of 75% Ge and 25% Ba", "family": "dipole layers between amorphous silica and largely crystalline hafnia", "design": {"dopant": "Ba", "codopant": "Ge", "share": 75}, "added_cations_1e14_per_cm2": {"Ba": 1.81, "Ge": 5.44}, "method": "Learned potentials made this structure. NEP89 quenched the two films, and PET-MAD relaxed them, and then, with every mass set to 25 u, melted the middle of the stack at 5000 K, held it at 3200 K for 4.5 ps, cooled it to 1400 K in 9 ps and then to 100 K, and relaxed it. r²SCAN at 500 eV (PAW, Γ point, dipole correction) then relaxed it for up to 12 steps, towards 0.12 eV/Å. Atoms tagged 0 stayed where the potentials put them, and those tagged 2 moved as one body. The undoped stacks' and crystalline oxides' values were calculated beforehand in the DFT code, with the same PAW files. A threshold shift is the vacuum step of a blank, which is the same stack with a layer of HfO₂, less this stack's.", "check_against_measurements": "This method missed its check: for six elements, differences between mean shifts were 0.32 V off, where 0.25 was allowed and predicting no change gives 0.44. That supports a large change's direction, and not its size. The other quantities are unchecked. No measured shift was compared for Ba. No measured shift was compared for Ge.", "limits": "There is no silicon channel, gate metal or fixed charge, and the layer was put at the interface by hand. The potentials have no explicit long-range electrostatics. PET-MAD's energies favour large dipoles more than r²SCAN's do, so it probably exaggerates differences between layers. The slab's free faces can set its gap. The melt's height is fixed by an assumed volume for each oxide, which the added thickness mostly repeats.", "note": "This is one small glass. Its step scatters from glass to glass by 0.6 to 1.2 V, depending on the layer, so only the mean of many is a prediction. A state's shares are as the DFT code divides it among the atoms, and another division would give other shares.", "zero_of_the_shifts": "The blank only adds HfO₂ to HfO₂, which should shift nothing, yet its vacuum step lies 0.26 ± 0.05 V from that of the stack with no layer, for an unknown cause. So the zero of these shifts is unsure by about that much, and those from the blank were mostly more negative than the measured ones.", "threshold_shift_of_all_cells_V": {"mean": -0.513, "standard_error": 0.077, "cells": 126, "mean_from_the_stack_with_no_layer": -0.243}, "r2SCAN": {"vacuum_step_hafnia_less_silica_eV": -0.68, "slab_gap_eV": 4.124, "highest_filled_state_shares": {"O": 0.94, "Si": 0.0, "Hf": 0.05, "Ba": 0.0, "Ge": 0.0}, "lowest_empty_state_shares": {"O": 0.64, "Si": 0.08, "Hf": 0.04, "Ba": 0.02, "Ge": 0.21}, "threshold_shift_V": -0.286, "largest_force_left_eV_per_angstrom": 0.115, "dopants": {"Ba": {"effective_coordination_number": 6.26, "oxygen_bond_angstrom": 2.759, "share_of_its_oxygens_on_Si": 0.4, "share_of_its_oxygens_on_Hf": 0.6}, "Ge": {"effective_coordination_number": 4.28, "oxygen_bond_angstrom": 1.776, "share_of_its_oxygens_on_Si": 0.29, "share_of_its_oxygens_on_Hf": 0.52}}, "Si_O_Si_bridges": 43, "oxygens_on_one_Si": 10, "O_O_bonds": 0}, "HSE06_on_that_structure": {"vacuum_step_hafnia_less_silica_eV": -0.783, "slab_gap_eV": 5.21}, "structure_from_the_learned_potentials": {"cell_angstrom": [10.5, 10.5, 29.0], "elements": "O Si Si Si O O O Si O O O O O O O Si O O Si Si O O Si O O Si O O Si O Si O Si O Si O O O Si O O O O O Si Si O O O Si O O O O Si O O Si O O O O O Si O Si O Si Si Si O O O O Hf O O O Hf Hf O Hf O Hf Hf O O Hf O O O O Hf O O O O Hf Hf O O O Hf O O Hf O O O O Hf O Hf Hf O O Hf Hf Hf O O O O O O O O O Hf O O Hf Hf Hf Hf O O O O Hf O O O O Ba O Ge Ge Ge O O O O O Ge O O O O Ba Ge O O O Ge O", "tags": "0001010110010101001110110111000101111000000100001001010101111010110001011212121111122222121211121222222211212221121212112122121111212212112221111111111111111111111111", "positions_angstrom": [[7.743, 0.365, 5.44], [9.655, 6.299, 8.059], [7.18, 1.645, 6.316], [8.34, 6.6, 10.806], [1.966, 5.513, 5.643], [2.637, 3.955, 9.596], [10.245, 7.582, 7.274], [2.552, 9.488, 10.195], [4.155, 9.607, 10.619], [6.762, 8.245, 5.246], [7.498, 1.3, 7.894], [9.533, 0.708, 10.216], [8.402, 5.485, 7.409], [7.894, 8.971, 14.27], [0.429, 5.288, 7.981], [8.065, 0.851, 10.869], [3.124, 0.401, 6.667], [3.268, 7.054, 7.405], [1.274, 7.364, 15.133], [1.748, 3.716, 10.933], [6.838, 6.913, 10.328], [9.973, 4.476, 5.689], [5.472, 6.224, 10.841], [4.789, 7.175, 11.975], [5.882, 6.712, 7.234], [0.797, 9.964, 14.052], [8.608, 7.752, 11.94], [7.153, 10.318, 10.016], [1.796, 0.036, 7.537], [5.55, 1.588, 6.116], [4.544, 6.226, 7.992], [1.607, 0.209, 10.712], [3.195, 3.532, 8.083], [9.35, 6.764, 9.57], [7.241, 3.884, 11.644], [7.238, 3.523, 13.208], [8.372, 5.022, 11.266], [1.057, 1.199, 8.431], [6.973, 10.341, 8.442], [4.412, 6.795, 5.107], [4.245, 4.676, 7.609], [9.366, 8.758, 5.255], [4.045, 2.17, 8.192], [5.83, 4.673, 11.262], [7.913, 9.271, 5.835], [8.308, 4.665, 6.012], [7.144, 5.593, 5.208], [2.264, 9.379, 8.582], [2.709, 2.98, 12.047], [2.872, 6.86, 5.827], [5.365, 10.351, 8.084], [4.488, 6.33, 9.582], [7.734, 9.245, 7.484], [2.372, 8.268, 11.317], [6.051, 6.814, 5.622], [7.54, 2.4, 10.952], [7.751, 3.126, 5.986], [8.658, 9.105, 12.82], [10.194, 9.54, 12.93], [2.267, 7.271, 16.362], [10.416, 10.404, 15.343], [1.903, 3.441, 7.071], [1.686, 0.695, 13.476], [0.908, 4.65, 6.548], [0.556, 2.68, 10.566], [3.917, 8.556, 11.898], [0.64, 10.018, 6.566], [0.274, 8.526, 6.075], [4.538, 0.976, 7.234], [0.556, 1.19, 9.97], [1.712, 7.989, 5.437], [7.999, 0.061, 12.313], [3.628, 7.493, 20.073], [2.301, 5.785, 22.072], [7.4, 0.343, 18.61], [10.274, 2.29, 21.865], [6.657, 2.274, 18.34], [2.302, 9.286, 22.075], [0.088, 2.272, 19.674], [4.696, 5.719, 19.708], [3.227, 9.178, 18.288], [10.203, 5.597, 19.72], [8.591, 8.83, 18.831], [3.767, 9.284, 23.472], [6.432, 0.541, 22.37], [7.547, 2.292, 22.073], [5.019, 5.79, 21.888], [6.432, 7.539, 22.371], [1.06, 0.48, 20.254], [5.062, 0.538, 23.845], [5.305, 8.732, 15.696], [7.878, 4.041, 23.889], [10.287, 9.455, 19.8], [6.127, 5.987, 18.165], [3.821, 3.876, 19.733], [7.544, 9.291, 22.076], [6.231, 7.545, 20.22], [3.767, 2.284, 23.472], [9.024, 2.29, 23.453], [10.316, 7.54, 23.82], [7.876, 0.542, 23.888], [10.273, 5.789, 21.865], [3.766, 5.784, 23.47], [5.019, 9.29, 21.889], [0.738, 7.597, 20.151], [2.624, 0.548, 17.797], [2.619, 7.534, 23.889], [9.206, 3.744, 19.195], [2.619, 4.035, 23.888], [5.063, 7.536, 23.846], [1.187, 0.535, 22.353], [6.52, 6.473, 14.515], [2.218, 7.394, 18.402], [1.187, 4.034, 22.35], [6.184, 0.469, 20.281], [2.619, 0.534, 23.893], [7.46, 4.312, 18.375], [9.024, 5.788, 23.453], [7.43, 4.773, 14.806], [5.85, 3.587, 15.545], [10.318, 4.036, 23.821], [9.122, 0.768, 19.53], [10.315, 0.539, 23.821], [5.063, 4.038, 23.847], [8.383, 6.179, 19.06], [5.02, 2.291, 21.89], [3.202, 2.838, 14.802], [7.769, 7.736, 16.749], [4.672, 9.248, 19.776], [5.362, 0.912, 14.869], [2.302, 2.283, 22.075], [9.529, 9.086, 16.686], [1.187, 7.536, 22.351], [9.023, 9.289, 23.453], [5.006, 2.365, 19.705], [7.546, 5.79, 22.074], [1.722, 8.646, 14.217], [0.971, 4.031, 20.255], [7.877, 7.539, 23.887], [6.432, 4.04, 22.371], [10.272, 9.289, 21.865], [9.218, 5.224, 13.908], [0.609, 9.354, 17.94], [8.213, 4.227, 16.519], [8.182, 1.461, 14.745], [3.009, 0.002, 15.87], [0.32, 4.921, 13.38], [7.17, 7.52, 18.614], [4.327, 9.932, 14.907], [0.656, 6.021, 18.122], [6.313, 4.119, 20.187], [3.406, 5.86, 18.191], [8.136, 0.082, 16.77], [4.022, 2.101, 17.299], [6.798, 7.969, 15.295], [1.158, 1.95, 18.013], [0.609, 3.25, 13.994], [1.411, 5.939, 14.31], [0.976, 4.947, 11.716], [2.021, 4.277, 16.855], [2.081, 2.371, 13.555], [10.234, 7.628, 15.547], [4.174, 9.389, 13.256], [3.785, 0.727, 19.496], [4.679, 2.347, 15.676], [6.125, 9.155, 18.351]]}, "structure_after_r2SCAN": {"cell_angstrom": [10.5, 10.5, 29.0], "elements": "O Si Si Si O O O Si O O O O O O O Si O O Si Si O O Si O O Si O O Si O Si O Si O Si O O O Si O O O O O Si Si O O O Si O O O O Si O O Si O O O O O Si O Si O Si Si Si O O O O Hf O O O Hf Hf O Hf O Hf Hf O O Hf O O O O Hf O O O O Hf Hf O O O Hf O O Hf O O O O Hf O Hf Hf O O Hf Hf Hf O O O O O O O O O Hf O O Hf Hf Hf Hf O O O O Hf O O O O Ba O Ge Ge Ge O O O O O Ge O O O O Ba Ge O O O Ge O", "tags": "0001010110010101001110110111000101111000000100001001010101111010110001011212121111122222121211121222222211212221121212112122121111212212112221111111111111111111111111", "positions_angstrom": [[7.743, 0.365, 5.44], [9.655, 6.299, 8.059], [7.18, 1.645, 6.316], [8.472, 6.596, 10.859], [1.966, 5.513, 5.643], [2.693, 3.955, 9.586], [10.245, 7.582, 7.274], [2.648, 9.47, 10.186], [4.267, 9.535, 10.565], [6.762, 8.245, 5.246], [7.498, 1.3, 7.894], [9.632, 0.682, 10.184], [8.402, 5.485, 7.409], [8.41, 8.949, 14.305], [0.429, 5.288, 7.981], [8.18, 0.816, 10.871], [3.124, 0.401, 6.667], [3.268, 7.054, 7.405], [1.844, 7.209, 15.135], [1.946, 3.628, 10.974], [6.946, 6.929, 10.472], [9.973, 4.476, 5.689], [5.584, 6.16, 10.868], [4.813, 7.061, 11.978], [5.882, 6.712, 7.234], [1.269, 9.797, 13.937], [8.885, 7.744, 11.941], [7.216, 10.33, 10.014], [1.796, 0.036, 7.537], [5.55, 1.588, 6.116], [4.544, 6.226, 7.992], [1.741, 0.219, 10.696], [3.195, 3.532, 8.083], [9.39, 6.781, 9.558], [7.424, 3.852, 11.664], [7.547, 3.478, 13.216], [8.528, 5.017, 11.282], [1.057, 1.199, 8.431], [6.973, 10.341, 8.442], [4.412, 6.795, 5.107], [4.245, 4.676, 7.609], [9.366, 8.758, 5.255], [4.045, 2.17, 8.192], [5.993, 4.62, 11.288], [7.913, 9.271, 5.835], [8.308, 4.665, 6.012], [7.144, 5.593, 5.208], [2.264, 9.379, 8.582], [2.996, 2.83, 11.944], [2.872, 6.86, 5.827], [5.365, 10.351, 8.084], [4.63, 6.29, 9.578], [7.734, 9.245, 7.484], [2.474, 8.277, 11.332], [6.051, 6.814, 5.622], [7.678, 2.372, 10.946], [7.751, 3.126, 5.986], [9.017, 9.103, 12.796], [10.557, 9.558, 12.859], [2.94, 7.256, 16.279], [11.009, 10.254, 15.287], [1.903, 3.441, 7.071], [2.202, 0.51, 13.392], [0.908, 4.65, 6.548], [0.695, 2.639, 10.653], [4.053, 8.504, 11.876], [0.64, 10.018, 6.566], [0.274, 8.526, 6.075], [4.538, 0.976, 7.234], [0.648, 1.177, 9.992], [1.712, 7.989, 5.437], [8.262, 0.009, 12.3], [4.41, 7.388, 20.046], [3.114, 5.675, 22.04], [8.15, 0.248, 18.614], [11.087, 2.18, 21.833], [7.388, 2.16, 18.341], [3.115, 9.176, 22.043], [0.846, 2.175, 19.646], [5.483, 5.629, 19.669], [3.98, 9.083, 18.264], [11.008, 5.496, 19.681], [9.352, 8.732, 18.798], [4.58, 9.174, 23.44], [7.245, 0.431, 22.338], [8.36, 2.182, 22.041], [5.832, 5.68, 21.856], [7.245, 7.429, 22.339], [1.853, 0.37, 20.198], [5.875, 0.428, 23.813], [5.842, 8.656, 15.656], [8.691, 3.931, 23.857], [11.063, 9.358, 19.767], [6.916, 5.861, 18.133], [4.612, 3.788, 19.628], [8.357, 9.181, 22.044], [7.032, 7.422, 20.193], [4.58, 2.174, 23.44], [9.837, 2.179, 23.421], [11.129, 7.43, 23.788], [8.689, 0.432, 23.856], [11.086, 5.679, 21.833], [4.579, 5.674, 23.438], [5.832, 9.18, 21.857], [1.525, 7.493, 20.093], [3.291, 0.422, 17.784], [3.432, 7.424, 23.857], [10.002, 3.651, 19.113], [3.432, 3.924, 23.856], [5.876, 7.426, 23.814], [2.001, 0.425, 22.321], [7.06, 6.429, 14.527], [3.004, 7.296, 18.334], [2.0, 3.924, 22.318], [6.944, 0.362, 20.268], [3.432, 0.424, 23.861], [8.224, 4.19, 18.37], [9.837, 5.678, 23.421], [7.843, 4.671, 14.825], [6.257, 3.547, 15.541], [11.131, 3.926, 23.789], [9.882, 0.659, 19.53], [11.128, 0.429, 23.789], [5.876, 3.928, 23.815], [9.186, 6.084, 19.003], [5.833, 2.181, 21.858], [3.745, 2.676, 14.656], [8.399, 7.674, 16.723], [5.42, 9.165, 19.751], [5.92, 0.778, 14.738], [3.115, 2.173, 22.043], [10.196, 8.997, 16.69], [2.0, 7.426, 22.319], [9.836, 9.179, 23.421], [5.771, 2.253, 19.707], [8.359, 5.68, 22.042], [2.12, 8.423, 14.055], [1.754, 3.918, 20.222], [8.69, 7.429, 23.855], [7.245, 3.93, 22.339], [11.085, 9.179, 21.833], [9.653, 5.054, 13.937], [1.332, 9.317, 17.888], [8.734, 3.991, 16.447], [8.923, 1.446, 14.775], [3.543, -0.148, 15.827], [0.771, 4.76, 13.51], [7.938, 7.408, 18.585], [4.849, 9.822, 14.832], [1.479, 5.877, 18.087], [7.1, 4.011, 20.166], [4.25, 5.83, 18.094], [8.827, 0.022, 16.759], [4.649, 1.917, 17.182], [7.36, 7.917, 15.32], [1.858, 1.866, 17.966], [1.064, 3.047, 14.022], [1.927, 5.716, 14.426], [1.305, 4.864, 11.822], [2.889, 4.148, 16.878], [2.539, 2.199, 13.503], [10.831, 7.464, 15.63], [4.54, 9.329, 13.183], [4.55, 0.638, 19.452], [5.224, 2.188, 15.544], [6.873, 9.057, 18.347]]}, "run_times": ["melt and quench of 2 cells with the learned potential PET-MAD, 64 runs (166 atoms): 2,185 to 6,612 s each on 4 vCPUs (AMD EPYC, Intel Xeon).", "r²SCAN relaxation, 128 runs (166 atoms): 106 to 1,053 s each on 16 vCPUs (AMD EPYC, Intel Xeon).", "HSE06 single point, 4 runs (166 atoms): 388 to 528 s each on 16 vCPUs (AMD EPYC)."]}